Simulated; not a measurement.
{"formula": "RhSi4As4", "space_group": "P1", "property": "Bader charges", "method": {"name": "r²SCAN, with Bader's analysis of the density", "program": "our DFT code", "known_error": "In our tests on over 100 crystals, our DFT code's and VASP's mean charges of an element differed by 0.01 e in the median, and by about 0.3 e at most, in perchlorates, where our DFT code's match a calculation with all the electrons."}, "notes": ["Sites are numbered by element in the order of the structure's list, and are given only where an element's atoms differ by 0.05 e or more.", "A Bader charge is not an oxidation state: in a salt it's usually smaller, and in an alloy it also counts how the atoms share the space.", "Our own script averages the atoms' charges, and gives any maximum of the density on a bond between two like atoms of a non-metal or metalloid to those atoms.", "Electrons between the atoms, as in an electride, count as an atom's unless the density has a maximum there."], "structure": {"cell": {"a": 5.179, "b": 5.954, "c": 6.437, "alpha": 84.53, "beta": 68, "gamma": 70.01}, "sites": [["Rh", "1a", 0, 0, 0], ["Si", "1a", 0.2381, 0.3696, 0.4386], ["Si", "1a", 0.3464, 0.6197, 0.8939], ["Si", "1a", 0.6851, 0.7969, 0.2265], ["Si", "1a", 0.8517, 0.9895, 0.703], ["As", "1a", 0.1679, 0.0396, 0.3261], ["As", "1a", 0.3431, 0.2497, 0.7696], ["As", "1a", 0.6282, 0.4359, 0.1271], ["As", "1a", 0.7651, 0.6693, 0.575]], "relaxed_in": "r²SCAN", "starting_structure": "a calculated one from the Open Quantum Materials Database"}, "values": {"mean_charges_e": {"Rh": -0.69, "Si": 1.04, "As": -0.86}, "charges_of_unlike_sites_e": {"Si1": 1.15, "Si2": 0.99, "Si3": 0.96, "Si4": 1.04, "As1": -0.83, "As2": -0.76, "As3": -0.77, "As4": -1.1}, "mean_basin_volumes_Å3": {"Rh": 19.6, "Si": 14.0, "As": 24.3}}, "ground_state": {"method": "r²SCAN", "program": "our DFT code", "energy_above_hull_meV_per_atom": 77, "magnetic_order": "none"}, "run_times": {"this_property": ["Our DFT code, r²SCAN single point with Bader charges (9 atoms, 560 k-points): 33 s on 16 vCPUs (AMD EPYC)."]}}